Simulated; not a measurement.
{"formula": "SbSI", "space_group": "Pnma", "property": "an insulator's quasiparticle gap, as photoemission measures it", "method": {"name": "G₀W₀, starting from the crystal as relaxed in r²SCAN+rVV10", "program": "dft", "settings": {"start": "PBE"}, "as_run": ["G₀W₀ from PBE, by the DFT code, on the structure that r²SCAN+rVV10 relaxed in the DFT code, with the screening's full dependence on frequency and without spin–orbit coupling or phonons."], "by_quantity": ["band gap, least direct gap: G₀W₀ from PBE"], "in_general": "One step of many-body perturbation theory corrects a starting functional's band edges for screened exchange and correlation. Excitons, phonons and spin–orbit coupling, which usually lower absorption edges, are left out. Started from r²SCAN it averaged 0.1 eV above 24 simple solids' measured gaps, and started from HSE06 0.3, scattering by 0.2. From r²SCAN, shallow filled d levels left gaps too narrow, by 1.4 eV in CuCl and 0.5 in ZnO, probably partly because our basis is incomplete. The DFT code calculates the quasiparticle levels. Our own scripts extrapolate them in plane waves and k-points, interpolate the corrections onto the crystal's denser bands, and for heavy atoms may estimate spin–orbit coupling from its effect in r²SCAN.", "caveats": ["One step of GW depends on its start. From PBE it usually leaves gaps too narrow, most with shallow filled d levels, or where it more than doubles PBE's gap."]}, "notes": ["G₀W₀ from PBE, by the DFT code, on the structure that r²SCAN+rVV10 relaxed in the DFT code, with the screening's full dependence on frequency and without spin–orbit coupling or phonons."], "values": {"band_gap_by_G₀W₀_from_PBE_in_eV": 2.32, "least_direct_gap_by_G₀W₀_from_PBE_in_eV": 2.42, "excess_of_the_least_direct_gap_over_the_band_gap_by_G₀W₀_from_PBE_in_eV": 0.1}, "structure": {"cell": {"a": 8.633, "b": 4.087, "c": 10.227}, "sites": [["Sb", "4c", 0.1176, 0.25, 0.1238], ["S", "4c", 0.346, 0.25, 0.4548], ["I", "4c", 0.0088, 0.25, 0.6731]], "relaxed_in": "r²SCAN+rVV10", "starting_structure": "a measured one from the Crystallography Open Database"}, "notes_on_the_results": {"notes": ["Band gap by G₀W₀: 2.32 eV, indirect, from a point near k = (0, 0.2, 0) to a point near k = (0.3, 0, 0.44). The least direct gap is 2.42 eV, at a point near k = (0.21, 0, 0.38). Here k is in the reciprocal axes of the conventional cell.", "In PBE, G₀W₀'s two edge states lie 1.62 eV apart. With bare exact exchange in place of PBE's exchange and correlation they would lie 7.1 eV apart, so screening takes back 4.8 eV. The quasiparticles' weights Z are 0.74 at the top and 0.77 at the bottom.", "Convergence: 20 k-points, with the screening and the empty bands cut off at 100 eV, give an unconverged 2.22 eV. Extrapolating the mesh, from 8 and 20 points, changes that by 0.00 eV. Extrapolating the basis, by runs with harder PAW files and cutoffs of up to 260 eV on a coarser mesh, and by a remainder that is fitted to higher cutoffs in small cells, changes it by +0.10 eV. The numerical error is about ±0.07 eV, mostly from the basis.", "Spin–orbit coupling narrows r²SCAN's gap by 0.23 eV."], "on_the_method": {"caveats": ["The numerical error is about ±0.07 eV, mostly from the basis."], "uncertainty_of_the_calculation": {"band gap": "0.07 eV"}}}, "run_times": {"this_calculation": ["G₀W₀@PBE quasiparticle energies with their ground state, 4 runs (12 atoms): from 45 s (2 k-points, 895 bands, 100 eV screening cutoff) to 5.5 min (2 k-points, 1,825 bands, 165 eV screening cutoff) on 4 vCPUs (AMD EPYC), summing to 13 min.", "G₀W₀@PBE quasiparticle energies with their ground state, 2 runs (12 atoms): 5.8 min (20 k-points, 895 bands, 100 eV screening cutoff) and 9.7 min (2 k-points, 3,523 bands, 260 eV screening cutoff) on 16 vCPUs (AMD EPYC).", "r²SCAN+rVV10 single point with band energies (12 atoms, 36 k-points, bands at 8 k-points): 11 s on 4 vCPUs (AMD EPYC).", "r²SCAN single point, 2 runs (12 atoms): 10 s (36 k-points) and 28 s (120 k-points) on 4 vCPUs (Intel Xeon).", "r²SCAN single point with band energies, 2 runs (12 atoms, 36 k-points): 15 s (bands at 68 k-points) and 16 s (bands at 65 k-points) on 16 vCPUs (AMD EPYC).", "r²SCAN single point with band energies, 5 runs (12 atoms, 36 k-points): from 6 s (bands at 3 k-points) to 33 s (bands at 37 k-points) on 4 vCPUs, summing to 1.8 min.", "r²SCAN+SOC single point with band energies (12 atoms, 36 k-points, with a search for the band edges over many further k-points): 15 min on 16 vCPUs (AMD EPYC).", "Together these used 9.2 vCPU-hours."]}}